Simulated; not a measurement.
{"material": "amorphous Al₅₃Hf₄₇ oxide", "family": "amorphous high-κ oxides", "design": {"base": "Al", "second": "Hf", "second_percent": 47, "third": null, "third_percent": 0, "fourth": null, "fourth_percent": 0, "nitrogen": 0}, "nominal_atomic_percent": {"Al": 19.38, "Hf": 17.18, "O": 63.44}, "method": "The learned potential PET-MAD-S 1.6 cooled 6 melts of about 101 atoms (starting temperature 4200 to 4400 K) at 93 to 97 K/ps, with its pressure corrected to DFT's, to 45% of their starting temperature, and then to 300 K in a few ps. r²SCAN+rVV10 then relaxed each glass's atoms and volume at 0 K. Springs kept the hot anions from pairing. So fast a quench leaves more disorder than a real glass has, and the composition may really crystallise or unmix. VASP then calculated the cells in r²SCAN+rVV10 at one k-point, without spin. A cell counts as relaxed if no force is over 0.15 eV/Å. A learned potential proposes how the ions follow a strain or a field, and directions in which it slides are pinned. That can leave one cell's modulus a fifth too high. The moduli are Voigt's averages, an upper bound. Neighbours are counted within 1.32 times the cation's usual distance to its three nearest anions, and their means are over the cations. The mean bond length averages each kind of bond's median. The formation energy is from the elements' crystals and molecules, whose runs had their own cutoff and k-meshes, with no correction. The electrons' responses are plain r²SCAN's. The spectrum is of independent electrons on a finer mesh, with the empty bands raised by HSE06's shift. Tauc's line is fitted where α is 30,000 to 200,000 per cm, and no gap is given where it ends well below the cells' lowest transitions. The index is at 633 nm, from ε∞ in a finite field, with that spectrum's dispersion.", "check_against_measurements": {"summary": "Against measurements on dense films and bulk glasses of oxides and oxynitrides, this method's mean error, and its root-mean-square error in a change, were: density 1% low and 5% (45 cases); Young's modulus 18% low and 21% (29 cases); index 1% high and 3% (34 cases); dielectric constant κ 3% low and 37% (76 cases); Tauc gap 13% low and 23% (31 cases, and 1 with no value). Over amorphous materials of all sorts, they were 1% high and 2% for 50 bond lengths, and 1% high and 13% for 53 coordination numbers. No formation energy or thermal conductivity was compared.", "properties": {"density": {"bar": "met", "least_change_taken_as_resolved": "12%"}, "Young's modulus": {"bar": "missed, with an error in a change of 21% (23% among films), against a bar of 11% and 64% for predicting no change", "least_change_taken_as_resolved": "26%"}, "refractive index": {"bar": "missed, with an error in a change of 4.1% among films, against a bar of 3.5% and 19% for predicting no change", "least_change_taken_as_resolved": "7%"}, "dielectric constant κ": {"bar": "missed, with an error in a change of 37% (45% among films), against a bar of 15% and 90% for predicting no change", "least_change_taken_as_resolved": "57%"}, "Tauc gap": {"bar": "missed, with an error in a change of 23%, against a bar of 9% and 39% for predicting no change", "least_change_taken_as_resolved": "26%"}, "mean bond length": {"bar": "missed, with an error in a change of 2.7% among films, against a bar of 2% and 22% for predicting no change", "least_change_taken_as_resolved": "4%"}, "mean coordination number": {"bar": "missed, with an error in a change of 13% (15% among films), against a bar of 10% and 69% for predicting no change", "least_change_taken_as_resolved": "17%"}}}, "density_g_per_cm3": {"mean": 6.662, "standard_error": 0.096, "cells": 6}, "youngs_modulus_gpa": {"mean": 148.996, "standard_error": 4.166, "cells": 6}, "refractive_index": {"mean": 1.9, "standard_error": 0.014, "cells": 4}, "static_dielectric_constant": {"mean": 12.677, "standard_error": 0.478, "cells": 4}, "tauc_gap_ev": {"mean": 5.825, "standard_error": 0.035, "cells": 4}, "mean_coordination": {"mean": 5.491, "standard_error": 0.055, "cells": 6}, "mean_bond_length_angstrom": {"mean": 1.974, "standard_error": 0.004, "cells": 6}, "formation_energy_ev_per_atom": {"mean": -3.478, "standard_error": 0.005, "cells": 6}, "reuss_lower_bound_on_youngs_modulus_gpa": 126.743, "neighbours": {"Al": {"O": {"number": 4.593, "median_distance_angstrom": 1.802}}, "Hf": {"O": {"number": 6.51, "median_distance_angstrom": 2.113}}, "O": {"Al": {"number": 1.408, "median_distance_angstrom": 1.802}, "Hf": {"number": 1.758, "median_distance_angstrom": 2.113}}}, "spectrum": {"note": "Near and below the gap it includes the defect states that so fast a quench leaves.", "photon_energy_ev": [4.8, 5.3, 5.8, 6.3, 6.8, 7.3, 7.8, 8.3, 8.8], "epsilon_2": [0.0, 0.0, 0.019, 0.224, 0.835, 1.799, 2.802, 3.491, 3.816]}, "notes_on_the_results": {"remarks": ["HSE06's highest filled and lowest empty levels at Γ, which may be a defect's, lie 5.59, 5.43, 5.51, 5.77 eV apart in the cells. It puts the six levels on each side of the gap 1.15 eV further apart, on average, than r²SCAN does.", "Tauc's line is fitted to the cells' mean r²SCAN spectrum of independent electrons, raised by that much, where α is 30,000 to 200,000 cm⁻¹. α first reaches 10,000 cm⁻¹ at 6.10 eV and 100,000 cm⁻¹ at 6.75 eV.", "The cells' own indices are 1.878, 1.877, 1.913, 1.932, and those cells' mean density is 6.626 g/cm³."]}, "run_times": ["melt and quench on the learned potential PET-MAD-S 1.6 (with VASP's single points, to correct its pressure), 4 runs (101 to 104 atoms): 5,736 to 6,115 s each on 4 vCPUs (AMD EPYC, Intel Xeon).", "r²SCAN+rVV10 relaxation in VASP, 6 runs (96 to 104 atoms): 186 to 464 s each on 16 vCPUs (AMD EPYC, Intel Xeon).", "r²SCAN response to a field in VASP, 4 runs (101 to 104 atoms): 757 to 1,587 s each on 16 vCPUs (AMD EPYC, Intel Xeon).", "r²SCAN+rVV10 force constants in VASP, 4 runs (101 to 104 atoms): 486 to 679 s each on 16 vCPUs (AMD EPYC, Intel Xeon).", "r²SCAN+rVV10 elastic constants in VASP, 6 runs (96 to 104 atoms): 682 to 1,216 s each on 16 vCPUs (AMD EPYC, Intel Xeon).", "HSE06 levels in VASP, 4 runs (101 to 104 atoms): 131 to 141 s each on 16 vCPUs (AMD EPYC).", "r²SCAN optical spectrum in VASP, 4 runs (101 to 104 atoms): 570 to 991 s each on 16 vCPUs (AMD EPYC).", "melt and quench on the learned potential PET-MAD-S 1.6, 2 runs (96 to 104 atoms): 3,591 to 3,910 s each on 4 vCPUs (Intel Xeon)."]}